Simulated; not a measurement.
{"film": "amorphous In–Ga–Zn oxide (In:Ga:Zn = 1:1:2)", "defect": "an oxygen vacancy", "method": "Plane-wave PAW DFT in VASP 6.6.1, with the potentials In_d, Ga_d_GW, Zn, O and H, at 450 eV, in a periodic amorphous cell of about 72 metal atoms, made self-consistent at the one k-point (¼, ¼, ¼). Each run begins with a rough one in PBEsol, which in a charged cell gives a BRMIX warning, as it starts from neutral atoms. Every run is a single point at a structure that r²SCAN relaxed in our DFT code, in a cell that a learned potential had quenched. A defect's structure is a minimum from a search about one site. It needn't be the lowest there, nor its charge the stable one. The cell has one defect for about 100 O, and a uniform background cancels any charge. Its O are matched to the perfect film's by the least movement, which also names any vacant site, and a distance from the defect is from the nearest of that site and its H. r²SCAN and LAK are meta-GGAs, and HSE06 is a screened hybrid. A quadrupole coupling, as NMR sees it, is C_Q = eQV_zz/h, where V_zz is the largest principal value in size of the electric field gradient at the nucleus, with the atoms at rest and no spin. η is that tensor's asymmetry, from 0 to 1, and near 1 the sign of C_Q means little. Q is 2.85783 for ²H, −25.58 for ¹⁷O, 772 for ¹¹⁵In, 107 for ⁷¹Ga and 122 for ⁶⁷Zn, in mb (Pyykkö, Mol. Phys. 116, 1328, 2018), the last good to 8%. The cores are frozen, so their polarisation is left out. The atoms described are any H, any hydroxyl's O, the nearest metal to any H on metal and, where electrons are trapped, the nearby metal or pair of metals whose spheres gain most s electrons in r²SCAN. Beside an H, those must also match the metals that hold the electrons in our DFT code. If that leaves no O or no metal, the most changed one is added, which is that within 4 Å whose 1s level the defect moves most, up or down. In, Ga and Zn count as bonded to O within 2.65, 2.35 and 2.5 Å, and to H within 2.45, 2.2 and 2.25, and H to O within 1.3.", "film's_making": "The film is modelled by 8 cubic, periodic and stoichiometric cells of 162 atoms, with no surface and no hydrogen of their own. A learned potential cooled each from a melt, at 30 K/ps from 1,900 to 700 K, at no pressure. Most compositions were cooled more slowly, but those like this one then tend to crystallise. r²SCAN relaxed the cells to zero pressure, though a cube keeps a shear stress of about 1 GPa, and aged them: it put a vacancy (neutral, and +2) or a proton at each O, or a hydride beside each metal atom, relaxed, undid that and relaxed again, and kept any form that was over 0.04 eV lower with no O–O or metal–metal bond. A wider search can still find lower ones. A sputtered or ALD film isn't made so, and its structure may differ.", "known_errors": "Against PySCF's r²SCAN with all electrons in 11 small molecules, the gradients at In, Ga and Zn were on average 10 to 12% too small with the usual potentials, and 2 to 4% with semicore ones, which free the next s and p shells. With either they were about 4% too small at O, and 3% too large at H. In four cells of amorphous InGaZnO₄, semicore potentials raised In's by 10%, Ga's by 9% and Zn's by 4%. No value here is corrected for that. In five defects' cells with the usual potentials, a cutoff of 600 eV or four k-points moved an element's in r²SCAN by under 1% on average. No larger cell was tried, and no second code has repeated a film.", "lab_check": "Against seven measured couplings of Zn, Ga and O in crystalline oxides and hydroxides, r²SCAN's median miss was 20%, which misses our bar of 15%, LAK's 20% and HSE06's 18%. r²SCAN's were 20 to 26% too small at three Ga, 43% at the one Zn, and up to 17% too large at three O. With semicore potentials, which we tried afterwards, its median miss was 18%. We found none at In or H, or in a film.", "series": "Quadrupole couplings: oxygen vacancies in amorphous In–Ga–Zn oxide (In:Ga:Zn = 1:1:2)", "cell": {"name": "cell 6, site 156", "atoms_with_no_defect": "In18 Ga18 Zn36 O90", "side_Å": 12.8, "film's_density_g/cm³": 5.67}, "charge": "0", "metals_about_the_vacant_site_in_the_perfect_film": "Ga2Zn", "atoms_within_4_Å_of_the_defect_or_described_below,_by_their_numbers_in_this_cell,_xyz_in_Å": "the vacant site: 0.00 0.00 0.00; Ga 35: 0.74 0.69 1.05; Ga 19: -1.14 -1.03 1.00; O 111: 2.56 0.39 0.62; O 153: -2.55 -1.12 -0.25; O 131: 0.58 2.78 0.64; O 108: -2.08 2.03 -0.32; O 147: -0.46 -2.79 1.05; O 144: 0.54 0.73 2.97; Ga 21: -3.06 0.53 -0.84; O 140: -0.20 -2.39 -2.25; O 95: 2.18 -2.47 0.21; Zn 63: 0.65 -3.16 -0.70; O 98: -2.23 -0.60 2.46; Zn 61: 3.22 -1.05 -0.61; O 73: 0.18 2.60 -2.38; Zn 41: -1.72 2.34 -2.27; Ga 31: -1.23 3.45 0.39; O 137: -2.55 0.63 -2.60; Ga 30: 1.69 3.18 -1.20; Zn 40: -1.29 0.48 3.70; Ga 23: 0.58 -1.49 -3.64", "about_this_form": ["The film doesn't go back once this defect is undone, so its changes include a lasting rearrangement."], "nuclei": [{"nucleus": "¹⁷O of atom 131", "is": "the most changed O within 4 Å", "neighbours_(and_how_many_O_each_metal_has)": "Ga at 1.95 Å (4 O), Zn at 2.05 Å (4 O), Ga at 2.14 Å (3 O), Ga at 2.19 Å (5 O)", "from_the_defect_Å": 2.92, "in_the_perfect_film": "Ga at 1.91 Å (4 O), Ga at 1.94 Å (4 O), Zn at 1.95 Å (4 O)", "moved_from_there_Å": 0.34, "in_the_perfect_film_in_r²SCAN": {"C_Q_MHz": 4.56, "η": 0.67}, "C_Q_MHz": {"r²SCAN": -1.7, "LAK": -1.67, "HSE06": -1.73}, "η": {"r²SCAN": 0.9, "LAK": 0.94, "HSE06": 0.89}}, {"nucleus": "⁷¹Ga of atom 35", "is": "a metal with a share of the trapped electrons", "neighbours": "O at 1.90, 1.93 and 2.14 Å; nearest metal Ga at 2.55 Å", "from_the_defect_Å": 1.46, "in_the_perfect_film": "O at 1.84, 1.87, 1.87 and 1.91 Å; nearest metal Zn at 3.11 Å", "moved_from_there_Å": 0.45, "s_electrons_gained_in_r²SCAN": 0.13, "in_the_perfect_film_in_r²SCAN": {"C_Q_MHz": 6.2, "η": 0.7}, "C_Q_MHz": {"r²SCAN": 21.7, "LAK": -22.8, "HSE06": -22.9}, "η": {"r²SCAN": 0.98, "LAK": 0.96, "HSE06": 1.0}}, {"nucleus": "⁷¹Ga of atom 19", "is": "a metal with a share of the trapped electrons", "neighbours": "O at 1.87, 1.88 and 1.89 Å; nearest metal Ga at 2.55 Å", "from_the_defect_Å": 1.83, "in_the_perfect_film": "O at 1.84, 1.85, 1.86 and 1.88 Å; nearest metal Ga at 3.10 Å", "moved_from_there_Å": 0.23, "s_electrons_gained_in_r²SCAN": 0.07, "in_the_perfect_film_in_r²SCAN": {"C_Q_MHz": -10.6, "η": 1.0}, "C_Q_MHz": {"r²SCAN": 12.2, "LAK": 12.8, "HSE06": 12.8}, "η": {"r²SCAN": 0.35, "LAK": 0.43, "HSE06": 0.38}}], "other_atoms_within_4_Å": {"columns": "the atom (and its neighbours), its distance from the defect in Å, C_Q in MHz in the perfect film in r²SCAN, the same here in r²SCAN, LAK and HSE06, and η here in r²SCAN", "rows": ["O 111 (InGaZn) 2.66 -4.41 -4.93 -4.64 -5.18 0.89", "O 153 (InGa2) 2.79 5.96 6.08 5.69 6.27 0.16", "O 108 (Ga2Zn) 2.93 -6.22 -5.80 -5.45 -6.01 0.81", "O 147 (Ga2Zn) 3.01 -4.05 -4.17 -3.86 -4.32 0.29", "O 144 (Ga2Zn) 3.11 5.14 4.47 4.12 4.70 0.76", "Ga 21 (4 O) 3.22 -17.0 14.3 14.3 14.8 0.93", "O 140 (InGaZn) 3.29 5.00 4.99 4.70 5.13 0.41", "O 95 (GaZn2) 3.30 6.13 5.98 5.61 6.12 0.84", "Zn 63 (5 O) 3.31 -23.1 -23.5 -23.9 -24.4 0.36", "O 98 (GaZn2) 3.37 4.58 3.99 3.59 4.23 0.89", "Zn 61 (4 O) 3.44 -17.2 -17.9 -18.1 -18.6 0.44", "O 73 (Ga2Zn) 3.53 6.82 6.53 6.17 6.68 0.65", "Zn 41 (4 O) 3.69 23.7 -18.0 -18.3 -18.8 0.37", "Ga 31 (4 O) 3.69 14.0 12.1 12.2 12.6 0.57", "O 137 (GaZn2) 3.70 5.44 5.28 4.92 5.47 0.52", "Ga 30 (5 O, was 4 O) 3.80 31.6 12.9 13.0 13.2 0.38", "Zn 40 (4 O) 3.95 -20.7 -16.9 -17.0 -17.6 0.55", "Ga 23 (4 O) 3.97 -23.2 -25.3 -25.3 -26.4 0.51"]}, "run_times": ["r²SCAN ground state, with core levels and field gradients, in VASP, 2 runs (161 to 162 atoms): 538 to 575 s each on 16 vCPUs (AMD EPYC, Intel Xeon).", "LAK ground state, with core levels and field gradients, in VASP (161 atoms): 626 s on 16 vCPUs (AMD EPYC).", "HSE06 ground state, with core levels and field gradients, in VASP (161 atoms): 2,650 s on 16 vCPUs (Intel Xeon)."]}